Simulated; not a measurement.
{"formula": "Mg6Au5Sn", "space_group": "Immm", "property": "relaxed structure and formation energy", "method": {"name": "r²SCAN", "program": "dft", "known_error": "On alloys and other crystals with few anions or none in our tests, it missed measured formation enthalpies by 0.05 eV per atom and volumes by 1.5% on average. Its competing phases and elements may have used any of our builds. Put on one zero, their energies agreed within 0.13 meV per atom in nine of ten, but about one magnetic run in fifty ended in another state."}, "notes": ["A learned potential took the relaxation's first steps, and DFT finished it. No distortion of lower symmetry was looked for, except any that an order of spins or orbitals brings, so the crystal may be unstable against one.", "The values with spin–orbit coupling rest on a further run, with no atom moved. All the others leave it out.", "The hull is built from a list of measured and predicted phases of these elements, in the same method. Most of those were relaxed by a learned potential and then loosely by DFT, which in a few left the potential's cell as it was.", "In our tests the cohesive energies of 22 transition metals missed by 0.4 eV per atom on average, and a compound carries its elements' errors in proportion.", "The states at the Fermi level are averaged over about 0.1 eV.", "A label such as Mg1 counts that element's sites, in the structure's order.", "The formation energy is relative to hcp Mg, fcc Au and grey Sn.", "Our list of phases has no other structure of this formula, so none was compared.", "r²SCAN puts grey tin, the reference for Sn, about 0.1 eV per atom too far below white tin, the metal (against the real difference in Mehl et al., arXiv:2010.07168). So a metal's formation energy can be about 0.1 eV too high for each Sn atom, as our fit to measured intermetallics also finds, with a wide scatter. That changes its energy above the hull only where elemental Sn is a competing phase."], "values": {"formation_energy_eV_per_atom": -0.508, "energy_above_hull_meV_per_atom": 46, "cohesive_energy_eV_per_atom": 3.06, "band_gap_eV": 0.0, "states_at_fermi_level_per_eV_per_atom": 0.26, "unenhanced_sommerfeld_coefficient_mJ_per_K2_per_mol_of_atoms": 0.61, "density_g_per_cm3": 9.44, "volume_Å3_per_atom": 18.31, "magnetic_order": "none", "formation_energy_with_spin_orbit_eV_per_atom": -0.513, "band_gap_with_spin_orbit_eV": 0.0, "states_at_fermi_level_with_spin_orbit_per_eV_per_atom": 0.27, "dimensions_of_bonding": 3, "is_polar": false, "nearest_neighbours_Å": {"Mg–Au": 2.79, "Mg–Sn": 2.97}, "neighbours": {"Mg1": "6 Au (2 at 2.79, 2 at 2.82 and 2 at 2.88 Å), 2 Sn at 2.97 Å and 5 Mg (1 at 3.10 and 4 at 3.34 Å)", "Mg2": "7 Au at 2.82 to 2.93 Å, 1 Sn at 3.01 Å and 5 Mg (2 at 3.14, 1 at 3.26 and 2 at 3.34 Å)", "Au1": "8 Mg (4 at 2.79 and 4 at 2.91 Å), 4 Au at 3.30 Å and 2 Sn at 3.42 Å", "Au2": "8 Mg (4 at 2.82 and 4 at 2.83 Å) and 6 Au (2 at 3.30, 2 at 3.34 and 2 at 3.42 Å)", "Au3": "8 Mg (2 at 2.85, 2 at 2.88 and 4 at 2.93 Å), 2 Sn at 3.19 Å and 4 Au (2 at 3.34 and 2 at 3.42 Å)", "Sn": "8 Mg (4 at 2.97 and 4 at 3.01 Å) and 6 Au (4 at 3.19 and 2 at 3.42 Å)"}, "lowest_mixture_of_other_formulas": [{"formula": "MgAu", "space_group": "Pm-3m", "share_of_atoms": 0.417, "formation_energy_eV_per_atom": -0.61, "structure_is_from": "the Materials Project"}, {"formula": "Mg5Au3", "space_group": "I4/mcm", "share_of_atoms": 0.333, "formation_energy_eV_per_atom": -0.542, "structure_is_from": "Alexandria"}, {"formula": "MgAuSn", "space_group": "F-43m", "share_of_atoms": 0.25, "formation_energy_eV_per_atom": -0.473, "structure_is_from": "the Materials Project"}], "energy_above_that_mixture_meV_per_atom": 46}, "structure": {"cell": {"a": 4.625, "b": 6.838, "c": 13.893}, "sites": [["Mg", "4g", 0, 0.227, 0], ["Mg", "8l", 0, 0.262, 0.3263], ["Au", "2b", 0, 0.5, 0.5], ["Au", "4i", 0, 0, 0.1692], ["Au", "4j", 0.5, 0, 0.3423], ["Sn", "2c", 0.5, 0.5, 0]], "relaxed_in": "r²SCAN", "before_relaxation": {"source": "a calculated one from the Alexandria database", "space_group": "Immm", "cell": {"a": 4.591, "b": 7.151, "c": 13.791}, "sites": [["Mg", "4g", 0, 0.2258, 0], ["Mg", "8l", 0, 0.2632, 0.3274], ["Au", "2b", 0, 0.5, 0.5], ["Au", "4i", 0, 0, 0.1706], ["Au", "4j", 0.5, 0, 0.3419], ["Sn", "2c", 0.5, 0.5, 0]]}}, "notes_on_the_results": {"notes": ["The relaxed crystal is itself among the listed phases, one from Alexandria.", "No lower state came from starting with parallel spins."]}, "run_times": {"relaxation_and_ground_state": ["The learned potential PET-MAD, first guess at the structure, which DFT may not use (12 atoms): 10 s on 4 vCPUs (Intel Xeon).", "r²SCAN single point, 4 runs (12 atoms): from 12 s (144 k-points, light settings) to 19 s (48 k-points, spin-polarised) on 4 vCPUs (AMD EPYC), summing to 63 s.", "r²SCAN single point (12 atoms, 432 k-points): 9 s on 16 vCPUs (AMD EPYC).", "r²SCAN relaxation, 2 runs (12 atoms): 17 s (200 k-points, 10 steps) and 20 s (432 k-points, 7 steps) on 16 vCPUs (AMD EPYC).", "r²SCAN single point with band energies (12 atoms, 192 k-points, bands at 175 k-points): 14 s on 16 vCPUs (AMD EPYC).", "r²SCAN single point with density of states (12 atoms, 135 k-points, 1,080-point k-mesh for the density of states): 13 s on 16 vCPUs (AMD EPYC).", "r²SCAN+SOC single point with density of states (12 atoms, 135 k-points, 1,080-point k-mesh for the density of states): 42 s on 16 vCPUs (AMD EPYC).", "Together these used 36 vCPU-minutes."]}}